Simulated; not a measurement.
{"material": "amorphous HfSiO₄", "defect": "Te in place of Hf", "method": "These results are calculated by density functional theory, in the hybrid HSE06 unless a key names another functional. The film is modelled by 6 periodic cells, with no surface, which were chosen from 8 for a low energy, a wide gap and few dangling bonds. First the learned potential PET-MAD-S 1.6 quenched them from the melt at about 70 K/ps, with springs to keep hot anions from pairing. r²SCAN then aged each by keeping whichever of over 100 local disturbances lowered it, and r²SCAN+rVV10 relaxed it to zero stress. Plain r²SCAN then relaxed its atoms once more. Each site is a random Hf atom of a cell. The film only relaxes about the defect, and isn't melted or annealed with it, so an impurity that was there during growth may be bonded otherwise. Our plane-wave PAW DFT code relaxed each charge at fixed volume and spin, first in r²SCAN (500 eV) from distorted starts and from the neighbouring charges' structures, and then in HSE06 (450 eV) from the best of those, at Γ. Spin–orbit coupling and zero-point motion are left out. Charged cells have Kumagai and Oba's correction, and vertical levels that of Gake et al., both in our own code, with the film's dielectric constants from perturbation theory in r²SCAN, at Γ in one to three of its cells.", "known_error": "In our tests, mostly on vacancies, H and main-group guests in oxides and nitrides, a site's thermodynamic level in HSE06 moved by 0.05 eV in VASP at the same structures (root mean square), by 0.2 in a cell four times as large, and by 0.2 with 60% more starts, which moved a mean of six sites by 0.1. Most hardly moved, and a few by 1 eV or more. Those starts moved HSE06's vertical levels by 0.4 eV, and formation energies in both HSE06 and r²SCAN by 0.2, apart from two sites in Si₃N₄. Where we compared them, HSE06's gaps of such cells lay from about 1.5 eV under measured ones (SiO₂ and AlN) to about 1 over (Nb₂O₅), so whether a level near an edge is in a real film's gap isn't settled.", "check_against_measurements": "In HSE06, eleven vertical levels in amorphous oxides were 0.9 eV from measured absorption, photoemission and detrapping energies (root mean square), which misses our bar of 0.6, though an absorption also has the attraction that these leave out. The error in a change was 1.2 eV, against 2.1 for predicting none. HSE06's thermodynamic levels in two silicate glasses failed against redox potentials in melts: under 80% of pairs were in order, and changes were worse than predicting none. A melt compensates each charge and these cells don't, and the errors follow the defect's charge, by about 1 eV for each unit.", "definitions": "A level is the Fermi level at which two relaxed charges are equal in energy, whatever barrier lies between them. A vertical level keeps the atoms of its first charge, and has no attraction between electron and hole. Each method's edges are its own highest filled and lowest empty levels of the same cell with nothing added. They can be tail states, and they and the film's own traps can lie on the miscoordinated atoms that a fast quench leaves. U is the level at which a charge gains an electron less that at which it loses one. It is given only at sites where every carrier is on or beside the defect, and the spin on the Te changes in both steps with no bond between anions made or broken, so its mean needn't be the difference of the mean levels. A carrier counts as spread if under about half of it lies in a sphere of 15 atoms' volume. So small a cell can't hold a shallow, hydrogen-like state. A state with no unpaired electron is spin-restricted. Each method has its own state of each charge, which is the lowest that it found, except that one with a spread carrier has to be 0.7 eV lower to count, and one with a carrier trapped elsewhere 0.5 eV. Charges that weren't tried can be lower, as the film itself can trap further carriers. A bond is any contact within 0.45 Å of the covalent radii's sum that no third atom bridges at over 80°. Formation energies have the Fermi level at the method's own valence edge, and exchange atoms with trigonal Te and hcp Hf. They leave out what the glass itself gained, where undoing the defect shows a gain. If the Te held all the change, its formal valence would be the charge plus 4. An atom's spin or share is that in its Voronoi cell.", "charges_tried": ["+2", "+1", "0", "−1"], "site": "3 of 6", "place_angstrom": [9.3, 8.92, 10.45], "bonds_of_the_Hf_that_was_there_in_r2scan": "O at 1.94, O at 2.03, O at 2.08, O at 2.09, O at 2.20, O at 2.49 Å", "the_host_cells_atoms_by_number_of_bonds_in_r2scan": {"Hf": {"5": 3, "6": 9, "7": 6}, "O": {"2": 35, "3": 35, "4": 2}, "Si": {"4": 18}}, "structure_before_relaxing_made_from_the_r2scan_host": {"lattice_angstrom": [[11.518, -0.113, 0.34], [-0.113, 11.461, 0.199], [0.34, 0.199, 11.289]], "positions_angstrom": {"Hf1": [7.66, 9.2, 2.18], "Hf2": [6.88, 6.23, 3.73], "Hf3": [9.66, 10.24, 7.6], "Hf4": [7.88, 3.55, 4.8], "Hf5": [10.28, 5.76, 9.98], "Hf6": [1.87, 8.16, 2.47], "Hf7": [10.61, 1.58, 5.61], "Hf8": [7.27, 6.75, 11.38], "Hf9": [7.3, 0.22, 5.04], "Hf10": [2.53, 3.62, 5.85], "Hf11": [1.2, 1.51, 1.29], "Hf12": [2.42, 6.29, 8.42], "Hf13": [11.29, 7.45, 7.28], "Hf14": [5.84, 5.38, 6.86], "Hf15": [1.48, 0.86, 7.5], "Hf16": [9.59, 0.59, 2.69], "Hf17": [4.98, 1.98, 6.75], "O18": [6.54, 9.59, 6.0], "O19": [5.34, 0.03, 6.17], "O20": [5.98, 5.49, 8.83], "O21": [7.21, 1.67, 10.68], "O22": [5.86, 9.75, 2.57], "O23": [10.62, 7.07, 11.47], "O24": [10.53, 7.1, 2.91], "O25": [0.44, 6.56, 8.76], "O26": [6.72, 6.99, 5.91], "O27": [11.37, 9.42, 6.47], "O28": [9.76, 3.47, 5.84], "O29": [6.53, 2.09, 5.36], "O30": [7.47, 4.14, 2.76], "O31": [2.27, 10.68, 8.38], "O32": [4.5, 3.94, 6.6], "O33": [4.78, 9.69, 8.24], "O34": [9.92, 5.5, 7.9], "O35": [4.1, 11.14, 3.84], "O36": [10.92, 6.75, 5.5], "O37": [9.6, 9.0, 1.24], "O38": [0.94, 3.48, 1.36], "O39": [8.79, 10.44, 9.35], "O40": [4.07, 6.64, 6.83], "O41": [8.59, 7.06, 9.86], "O42": [3.47, 5.2, 9.66], "O43": [3.64, 10.18, 10.57], "O44": [4.86, 0.98, 9.79], "O45": [3.94, 9.11, 5.83], "O46": [4.98, 6.28, 3.23], "O47": [0.95, 9.36, 3.75], "O48": [2.9, 8.11, 9.14], "O49": [2.88, 7.24, 4.4], "O50": [5.47, 6.03, 11.29], "O51": [6.28, 4.71, 4.91], "O52": [9.72, 2.86, 8.24], "O53": [4.51, 0.02, 1.01], "O54": [0.67, 8.42, 0.95], "O55": [7.76, 8.18, 4.07], "O56": [0.88, 2.35, 5.79], "O57": [3.36, 9.27, 2.07], "O58": [7.47, 6.99, 1.95], "O59": [11.11, 0.34, 1.5], "O60": [1.78, 7.71, 6.72], "O61": [3.01, 4.6, 4.2], "O62": [3.63, 1.87, 4.95], "O63": [3.06, 2.02, 7.4], "O64": [8.87, 5.54, 4.36], "O65": [5.37, 3.51, 10.48], "O66": [1.83, 4.95, 7.04], "O67": [8.08, 4.77, 0.2], "O68": [8.18, 10.69, 3.71], "O69": [2.5, 6.3, 2.16], "O70": [0.56, 1.94, 8.87], "O71": [9.82, 1.42, 10.4], "O72": [8.67, 0.18, 6.36], "O73": [10.49, 8.63, 8.75], "O74": [10.81, 3.91, 10.33], "O75": [2.63, 1.03, 11.13], "O76": [8.84, 8.62, 6.59], "O77": [10.95, 2.26, 3.45], "O78": [10.83, 11.32, 4.65], "O79": [7.52, 8.84, 11.43], "O80": [8.19, 11.25, 1.25], "O81": [11.07, 0.33, 7.19], "O82": [8.67, 1.66, 4.22], "O83": [1.79, 11.28, 5.4], "O84": [9.98, 4.26, 1.9], "O85": [8.54, 2.22, 1.32], "O86": [6.26, 2.34, 8.23], "O87": [11.47, 4.84, 3.86], "O88": [7.74, 4.32, 6.9], "O89": [2.12, 1.01, 2.9], "Si90": [3.19, 7.68, 5.93], "Si91": [7.57, 8.34, 5.68], "Si92": [10.4, 6.05, 4.17], "Si93": [11.27, 3.71, 2.73], "Si94": [9.3, 4.13, 7.3], "Si95": [10.69, 7.78, 1.45], "Si96": [8.47, 3.89, 1.51], "Si97": [5.95, 2.17, 9.79], "Si98": [3.33, 9.64, 9.08], "Si99": [4.42, 10.41, 2.42], "Si100": [5.05, 9.92, 6.68], "Si101": [5.02, 5.05, 10.07], "Si102": [3.41, 5.94, 3.43], "Si103": [0.46, 10.37, 4.87], "Si104": [4.0, 0.22, 10.91], "Si105": [8.57, 1.3, 11.39], "Si106": [2.99, 0.63, 4.18], "Si107": [10.66, 2.5, 9.55], "Te108": [9.3, 8.92, 10.45]}}, "gap_in_hse06_ev": 6.04, "gap_in_r2scan_ev": 4.88, "levels": [{"charges": "+2/+1", "above_valence_edge_in_hse06_ev": 1.23, "below_conduction_edge_in_hse06_ev": 4.81, "above_valence_edge_in_r2scan_ev": 0.35}, {"charges": "+1/0", "above_valence_edge_in_hse06_ev": 0.58, "below_conduction_edge_in_hse06_ev": 5.45, "above_valence_edge_in_r2scan_ev": -0.06}, {"charges": "0/−1", "above_valence_edge_in_hse06_ev": 4.46, "below_conduction_edge_in_hse06_ev": 1.58, "above_valence_edge_in_r2scan_ev": 3.57}, {"charges": "+2/0", "above_valence_edge_in_hse06_ev": 0.9, "below_conduction_edge_in_hse06_ev": 5.13, "above_valence_edge_in_r2scan_ev": 0.14}], "vertical_levels": [{"from_charge": "+2", "to_charge": "+1", "above_valence_edge_in_hse06_ev": 3.59, "below_conduction_edge_in_hse06_ev": 2.45}, {"from_charge": "+1", "to_charge": "+2", "above_valence_edge_in_hse06_ev": -0.76, "below_conduction_edge_in_hse06_ev": 6.8, "notes_on_hse06": ["Here it lies within the valence band."]}, {"from_charge": "+1", "to_charge": "0", "above_valence_edge_in_hse06_ev": 2.15, "below_conduction_edge_in_hse06_ev": 3.88}, {"from_charge": "−1", "to_charge": "0", "above_valence_edge_in_hse06_ev": 2.36, "below_conduction_edge_in_hse06_ev": 3.68}], "u_by_charge_in_hse06_ev": {"+1": -0.64, "0": 3.87}, "states_in_hse06": [{"charge": "+2", "unpaired_electrons": 0, "lowest_of_the_charges_tried_at_fermi_levels": "below 0.90 eV", "formation_energy_in_r2scan_ev": 6.76, "correction_included_in_hse06_ev": 0.55, "bonds_of_the_added_Te": "O at 1.83, O at 1.88, O at 1.89, O at 1.91, O at 1.92 Å", "other_minima": [{"uncorrected_energy_over_this_in_hse06_ev": 0.07, "unpaired_electrons": 0}, {"uncorrected_energy_over_this_in_hse06_ev": 1.04, "unpaired_electrons": 2, "carriers": "some trapped elsewhere in the film"}], "unpaired_electrons_tried_in_either_method": [0, 2], "starts": {"HSE06": 3, "r²SCAN": 13}, "largest_force_ev_per_angstrom": 0.037, "relaxed_positions_of_atoms_that_moved_over_0.15_angstrom": {"Hf5": [10.49, 5.61, 9.97], "Hf7": [10.75, 1.7, 5.52], "Hf8": [7.25, 6.58, 11.42], "O21": [7.18, 1.53, 10.71], "O23": [10.91, 6.55, 11.62], "O24": [10.31, 7.21, 2.84], "O37": [9.63, 8.73, 0.69], "O41": [8.75, 7.03, 9.96], "O72": [8.5, 0.07, 6.46], "O73": [10.45, 8.73, 8.91], "O74": [10.96, 3.78, 10.37], "O79": [7.51, 8.8, 11.24], "O80": [8.27, 11.11, 1.22], "O84": [9.91, 4.12, 1.89], "O85": [8.46, 2.1, 1.37], "O87": [11.44, 4.96, 3.71], "Si95": [10.76, 7.57, 1.31], "Te108": [9.11, 8.86, 10.26]}}, {"charge": "+1", "unpaired_electrons": 1, "carriers": "on or beside the defect", "formation_energy_in_r2scan_ev": 7.11, "correction_included_in_hse06_ev": 0.1, "bonds_of_the_added_Te": "O at 1.86, O at 1.93, O at 1.94, O at 2.02, O at 2.39 Å", "atoms_with_most_spin": [{"atom": "Te108", "spin": 0.29}, {"atom": "O37", "spin": 0.26, "from_the_added_atom_angstrom": 2.4, "bonds": "Si at 1.65, Hf at 2.15, Te at 2.39 Å"}, {"atom": "O73", "spin": 0.16, "from_the_added_atom_angstrom": 2.0, "bonds": "Te at 2.02, Hf at 2.15, Hf at 2.16 Å"}, {"atom": "O39", "spin": 0.12, "from_the_added_atom_angstrom": 1.9, "bonds": "Te at 1.86, Hf at 2.07 Å"}], "unpaired_electrons_tried_in_either_method": [1], "starts": {"HSE06": 1, "r²SCAN": 14}, "largest_force_ev_per_angstrom": 0.018, "relaxed_positions_of_atoms_that_moved_over_0.15_angstrom": {"Hf3": [9.65, 10.25, 7.41], "Hf5": [10.41, 5.67, 10.06], "O23": [10.75, 6.72, 11.67], "O37": [9.56, 8.8, 1.3], "O39": [8.51, 10.26, 9.13], "O41": [8.77, 7.18, 9.89], "O58": [7.33, 7.05, 1.9], "O73": [10.51, 8.79, 8.74], "O79": [7.59, 8.89, 11.31], "Te108": [9.23, 9.01, 10.29]}}, {"charge": "0", "unpaired_electrons": 0, "carriers": "on or beside the defect", "lowest_of_the_charges_tried_at_fermi_levels": "above 0.90 eV and below 4.46 eV", "formation_energy_in_r2scan_ev": 7.04, "bonds_of_the_added_Te": "O at 1.87, O at 1.98, O at 2.00, O at 2.06 Å", "unpaired_electrons_tried_in_either_method": [0, 2], "starts": {"HSE06": 1, "r²SCAN": 20}, "largest_force_ev_per_angstrom": 0.031, "relaxed_positions_of_atoms_that_moved_over_0.15_angstrom": {"Hf3": [9.67, 10.17, 7.34], "Hf5": [10.4, 5.74, 10.12], "O23": [10.57, 6.9, 11.73], "O24": [10.9, 6.98, 3.05], "O36": [10.98, 6.56, 5.63], "O37": [9.6, 8.9, 1.85], "O39": [8.49, 10.15, 9.0], "O41": [8.78, 7.22, 9.83], "O55": [7.59, 8.17, 4.01], "O58": [7.34, 7.02, 1.89], "O73": [10.53, 8.74, 8.61], "O76": [8.88, 8.59, 6.36], "O79": [7.67, 8.9, 11.34], "O87": [11.47, 4.67, 3.97], "Si92": [10.49, 5.95, 4.25], "Si95": [10.68, 7.73, 1.6], "Te108": [9.34, 9.07, 10.26]}}, {"charge": "−1", "unpaired_electrons": 1, "carriers": "on or beside the defect", "lowest_of_the_charges_tried_at_fermi_levels": "above 4.46 eV", "formation_energy_in_r2scan_ev": 10.62, "correction_included_in_hse06_ev": 0.23, "bonds_of_the_added_Te": "O at 1.89, O at 2.00, O at 2.21 Å", "atoms_with_most_spin": [{"atom": "Te108", "spin": 0.6}], "unpaired_electrons_tried_in_either_method": [1], "starts": {"HSE06": 1, "r²SCAN": 15}, "largest_force_ev_per_angstrom": 0.018, "relaxed_positions_of_atoms_that_moved_over_0.15_angstrom": {"Hf3": [9.68, 10.16, 7.34], "Hf8": [7.47, 6.8, 11.26], "O23": [10.49, 6.87, 11.75], "O24": [10.92, 6.98, 3.02], "O27": [11.37, 9.34, 6.28], "O34": [10.11, 5.46, 7.88], "O36": [11.02, 6.64, 5.58], "O37": [9.64, 8.93, 1.83], "O39": [8.51, 10.25, 8.98], "O41": [8.65, 6.77, 9.69], "O47": [0.99, 9.45, 3.59], "O50": [5.64, 6.13, 11.2], "O73": [10.63, 8.85, 8.6], "O76": [8.87, 8.53, 6.43], "O79": [7.77, 8.96, 11.35], "O87": [11.5, 4.69, 3.98], "Te108": [9.46, 9.42, 10.38]}}]}